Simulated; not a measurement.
{"series": "F, at the dangling bond that H164 leaves in a stack of Si₃N₄ on the polar faces of Al₀.₂₅Ga₀.₇₅N, and in stacks of the same bonding, by the channel's share of Al", "what_changes": "the channel's share of Al", "about": "These values are gathered from the members' own records, and the series may have further members that aren't given here. A pair of members is compared in the methods that have both. The methods disagree on it if two put it in opposite orders, each by more than any stated margin, and it's otherwise too close to tell if one is within that margin. Signs are counted likewise. A percentage is null where the mean size is within the margin. Agreement between methods doesn't show that they're right.", "quantities": [{"quantity": "the binding energy against the free atoms or radicals, in eV, with the Fermi level at mid-gap in the material that each member names", "methods_and_checks": [{"for": ["0%: a dangling bond on N, backed by three Ga, with GaN"], "about": "Plane-wave PAW DFT, with waves that fade out about a cutoff of 510 eV and end at 561, the one k-point (¼, ¼, ¼) and 0.01 eV of Gaussian smearing. The meta-GGA r²SCAN and the screened hybrid HSE06 each relaxed all the atoms, at a fixed lattice. The learned potential PET-MAD proposed the forms. Each defect is in its lowest held charge, and a group such as OH is whole unless a note says otherwise. A layer's band edges are calculated apart, in the same functional on a k-mesh, and lined up by the potential at its inner atoms. They are the bulk material's, and lack a thin layer's confinement, though a monolayer's are those of the lone sheet. A crystal's have r²SCAN's shift from spin–orbit coupling, which nothing else has, and a glass's lie in the tails of its bands. Against 10 measured activation energies of H₂'s reaction with dangling bonds and of the H's loss, with zero-point terms, HSE06 was 0.35 eV off on average (16% of their size). That missed our marks, but beat predicting no change between like cases. The others' mean misses were: HISS 0.36 eV (17%), r²SCAN 0.39 eV (18%). At the Si and Ge of a channel, its barriers counted from H₂ in the gas were on average 0.33 eV too low (21%), and its energies to free an H atom 0.48 eV too high (18%). Some of the measured barriers count from H₂ dissolved in the oxide, which could move that first error by 0.1 eV (6%) either way. Those are all in Si, SiGe, SiC or SiO₂, and no other material's, passivant's or step's energy was checked. r²SCAN's anharmonic X–H stretches were on average 2.6% from 12 measured ones, some of them on free surfaces. That failed our check, as it did no better between like cases than predicting no change. Against 10 measured levels of dangling bonds at Si and SiC under SiO₂, HSE06 was 0.58 eV off on average (28% of the gap). That failed our check, as it did no better between like cases than predicting no change. On Si its +1/0 levels were on average 0.31 eV too low (28%), and its 0/−1 levels 0.13 eV too high (12%). On SiC those of a C adatom over a second-layer C, which may not be the measured centre, were 2.01 eV too high (62%). On the hollow site, which was tried afterwards, its +1/0 level was 0.43 eV too low (13%), and its 0/−1 level 0.92 eV too high (28%). Against 46 measured levels of main-group defects in bulk crystals, placed in the middle of such stacks' channels, HSE06 gave a value for 43, and was 0.13 eV off on average (7% of the gap). That missed our marks, but beat predicting no change between like cases. Against 24 measured levels of transition metals placed likewise, HSE06 was 0.18 eV off on average (13% of the gap). That passed our check. Against 9 measured levels in insulators, which are less surely assigned, HSE06 gave a value for 7, and was 0.54 eV off on average (8% of the insulator's calculated gap), mostly too low. That missed our marks, but beat predicting no change between like cases. Against 36 measured valence offsets at insulators, HSE06 was 0.73 eV off on average (36% of their size), mostly too low. That missed our marks, but beat predicting no change between like cases. HSE06's isotropic hyperfine couplings were a median of 22% from 9 measured ones. That missed our marks, but beat predicting no change between like cases. For Si₃N₄ on the polar faces of GaN, the HSE06 barrier for holes from amorphous Si₃N₄ into GaN, at its (0001) face, is 0.10 eV (23%) over the median of 4 laboratories' measurements, which span 1.6 eV. For Si₃N₄ on the polar faces of GaN, the HSE06 barrier for holes from GaN into amorphous Si₃N₄, at its (000-1) face, is 0.51 eV (11% of the latter layer's calculated gap) under the median of 2 laboratories' measurements. At the nitride's K centre (a dangling bond on Si with three N behind it), HSE06 had the neutral's spin on that Si, as measured, at 6 of 6 sites, and the measured negative U at 2 of 6 sites (with no value at 1). The mean of its two levels was 1.22 eV too low (27% of the gap). This is no independent check. "}, {"for": ["25%: a dangling bond on N, backed by two Ga and one Al, with Al₀.₂₅Ga₀.₇₅N"], "about": "Plane-wave PAW DFT, with waves that fade out about a cutoff of 510 eV and end at 561, the one k-point (¼, ¼, ¼) and 0.01 eV of Gaussian smearing. The meta-GGA r²SCAN and the screened hybrid HSE06 each relaxed all the atoms, at a fixed lattice. The learned potential PET-MAD proposed the forms. Each defect is in its lowest held charge, and a group such as OH is whole unless a note says otherwise. A layer's band edges are calculated apart, in the same functional on a k-mesh, and lined up by the potential at its inner atoms. They are the bulk material's, and lack a thin layer's confinement, though a monolayer's are those of the lone sheet. A crystal's have r²SCAN's shift from spin–orbit coupling, which nothing else has, and a glass's lie in the tails of its bands. Against 10 measured activation energies of H₂'s reaction with dangling bonds and of the H's loss, with zero-point terms, HSE06 was 0.35 eV off on average (16% of their size). That missed our marks, but beat predicting no change between like cases. The others' mean misses were: HISS 0.36 eV (17%), r²SCAN 0.39 eV (18%). At the Si and Ge of a channel, its barriers counted from H₂ in the gas were on average 0.33 eV too low (21%), and its energies to free an H atom 0.48 eV too high (18%). Some of the measured barriers count from H₂ dissolved in the oxide, which could move that first error by 0.1 eV (6%) either way. Those are all in Si, SiGe, SiC or SiO₂, and no other material's, passivant's or step's energy was checked. r²SCAN's anharmonic X–H stretches were on average 2.6% from 12 measured ones, some of them on free surfaces. That failed our check, as it did no better between like cases than predicting no change. Against 10 measured levels of dangling bonds at Si and SiC under SiO₂, HSE06 was 0.58 eV off on average (28% of the gap). That failed our check, as it did no better between like cases than predicting no change. On Si its +1/0 levels were on average 0.31 eV too low (28%), and its 0/−1 levels 0.13 eV too high (12%). On SiC those of a C adatom over a second-layer C, which may not be the measured centre, were 2.01 eV too high (62%). On the hollow site, which was tried afterwards, its +1/0 level was 0.43 eV too low (13%), and its 0/−1 level 0.92 eV too high (28%). Against 46 measured levels of main-group defects in bulk crystals, placed in the middle of such stacks' channels, HSE06 gave a value for 43, and was 0.13 eV off on average (7% of the gap). That missed our marks, but beat predicting no change between like cases. Against 24 measured levels of transition metals placed likewise, HSE06 was 0.18 eV off on average (13% of the gap). That passed our check. Against 9 measured levels in insulators, which are less surely assigned, HSE06 gave a value for 7, and was 0.54 eV off on average (8% of the insulator's calculated gap), mostly too low. That missed our marks, but beat predicting no change between like cases. Against 36 measured valence offsets at insulators, HSE06 was 0.73 eV off on average (36% of their size), mostly too low. That missed our marks, but beat predicting no change between like cases. HSE06's isotropic hyperfine couplings were a median of 22% from 9 measured ones. That missed our marks, but beat predicting no change between like cases. For Si₃N₄ on the polar faces of Al₀.₂₅Ga₀.₇₅N, the HSE06 barrier for holes from Al₀.₂₅Ga₀.₇₅N into amorphous Si₃N₄, at its (0001) face, is 0.83 eV (19% of the latter layer's calculated gap) under one laboratory's measurement. For Si₃N₄ on the polar faces of Al₀.₂₅Ga₀.₇₅N, the HSE06 barrier for electrons from Al₀.₂₅Ga₀.₇₅N into amorphous Si₃N₄, at its (0001) face, is 0.70 eV (94%) over one laboratory's measurement. At the nitride's K centre (a dangling bond on Si with three N behind it), HSE06 had the neutral's spin on that Si, as measured, at 6 of 6 sites, and the measured negative U at 2 of 6 sites (with no value at 1). The mean of its two levels was 1.22 eV too low (27% of the gap). This is no independent check. "}], "members": [{"member": "0%: a dangling bond on N, backed by three Ga, with GaN", "note": "At mid-gap HSE06 has the charge −1 when bare, and −1 with the passivant. The stack was built round an H atom at this site, so a larger passivant may have less room than one that was there as the insulator grew. In HSE06's charge −1 the passivant has left the defect's own atoms, and bonds to Si216. In HSE06's charge −2 the passivant has left the defect's own atoms, and bonds to Si216. With the passivant: In HSE06's charge −1 and −2 every held start rebonded, so that the defect left the site at which it was made, or spread into the glass. A level to a charge that stayed includes that rearrangement, which needn't be undone when the carrier returns. With the passivant: In r²SCAN charge 0 lies 0.54 eV lower, by its relaxation alone, once the defect has moved to a site nearby, which isn't counted here.", "HSE06": 3.07, "HISS": 3.25, "r²SCAN": 3.37}, {"member": "25%: a dangling bond on N, backed by two Ga and one Al, with Al₀.₂₅Ga₀.₇₅N", "note": "At mid-gap HSE06 has the charge −1 when bare, and −1 with the passivant. The stack was built round an H atom at this site, so a larger passivant may have less room than one that was there as the insulator grew. In HSE06's charge −1 the passivant has left the defect's own atoms, and bonds to Al22. In HSE06's charge −2 the passivant has left the defect's own atoms, and bonds to Al22 and Si216. With the passivant: In HSE06's charge −1 and −2 every held start rebonded, so that the defect left the site at which it was made, or spread into the glass. A level to a charge that stayed includes that rearrangement, which needn't be undone when the carrier returns. With the passivant: In r²SCAN charge 0 lies 0.73 eV lower, by its relaxation alone, once the defect has moved to a site nearby, which isn't counted here.", "HSE06": 2.88, "HISS": 3.0, "r²SCAN": 3.34}], "agreement": {"margin": 0.05, "all methods": {"on_each_member's_sign": {"agree": 2, "disagree": 0}, "on_each_pair's_order": {"agree": 0, "disagree": 0, "too_close_to_tell": 1}}, "HISS against HSE06": {"on_each_member's_sign": {"agree": 2, "disagree": 0}, "on_each_pair's_order": {"agree": 1, "disagree": 0}, "mean_difference": 0.15, "mean_absolute_difference_as_percent_of_the_mean_size": 5.0, "mean_absolute_difference_in_changes_between_members_as_percent_of_their_mean_size": 31.6}, "r²SCAN against HSE06": {"on_each_member's_sign": {"agree": 2, "disagree": 0}, "on_each_pair's_order": {"agree": 0, "disagree": 0, "too_close_to_tell": 1}, "mean_difference": 0.38, "mean_absolute_difference_as_percent_of_the_mean_size": 12.8, "mean_absolute_difference_in_changes_between_members_as_percent_of_their_mean_size": 84.2}}}, {"quantity": "the energy that passivation takes up, in eV, with atoms exchanged with their elements and the Fermi level at mid-gap in the material that each member names", "methods_and_checks": [{"for": ["0%: a dangling bond on N, backed by three Ga, with GaN"], "about": "Plane-wave PAW DFT, with waves that fade out about a cutoff of 510 eV and end at 561, the one k-point (¼, ¼, ¼) and 0.01 eV of Gaussian smearing. The meta-GGA r²SCAN and the screened hybrid HSE06 each relaxed all the atoms, at a fixed lattice. The learned potential PET-MAD proposed the forms. Each defect is in its lowest held charge, and a group such as OH is whole unless a note says otherwise. A layer's band edges are calculated apart, in the same functional on a k-mesh, and lined up by the potential at its inner atoms. They are the bulk material's, and lack a thin layer's confinement, though a monolayer's are those of the lone sheet. A crystal's have r²SCAN's shift from spin–orbit coupling, which nothing else has, and a glass's lie in the tails of its bands. Against 10 measured activation energies of H₂'s reaction with dangling bonds and of the H's loss, with zero-point terms, HSE06 was 0.35 eV off on average (16% of their size). That missed our marks, but beat predicting no change between like cases. The others' mean misses were: HISS 0.36 eV (17%), r²SCAN 0.39 eV (18%). At the Si and Ge of a channel, its barriers counted from H₂ in the gas were on average 0.33 eV too low (21%), and its energies to free an H atom 0.48 eV too high (18%). Some of the measured barriers count from H₂ dissolved in the oxide, which could move that first error by 0.1 eV (6%) either way. Those are all in Si, SiGe, SiC or SiO₂, and no other material's, passivant's or step's energy was checked. r²SCAN's anharmonic X–H stretches were on average 2.6% from 12 measured ones, some of them on free surfaces. That failed our check, as it did no better between like cases than predicting no change. Against 10 measured levels of dangling bonds at Si and SiC under SiO₂, HSE06 was 0.58 eV off on average (28% of the gap). That failed our check, as it did no better between like cases than predicting no change. On Si its +1/0 levels were on average 0.31 eV too low (28%), and its 0/−1 levels 0.13 eV too high (12%). On SiC those of a C adatom over a second-layer C, which may not be the measured centre, were 2.01 eV too high (62%). On the hollow site, which was tried afterwards, its +1/0 level was 0.43 eV too low (13%), and its 0/−1 level 0.92 eV too high (28%). Against 46 measured levels of main-group defects in bulk crystals, placed in the middle of such stacks' channels, HSE06 gave a value for 43, and was 0.13 eV off on average (7% of the gap). That missed our marks, but beat predicting no change between like cases. Against 24 measured levels of transition metals placed likewise, HSE06 was 0.18 eV off on average (13% of the gap). That passed our check. Against 9 measured levels in insulators, which are less surely assigned, HSE06 gave a value for 7, and was 0.54 eV off on average (8% of the insulator's calculated gap), mostly too low. That missed our marks, but beat predicting no change between like cases. Against 36 measured valence offsets at insulators, HSE06 was 0.73 eV off on average (36% of their size), mostly too low. That missed our marks, but beat predicting no change between like cases. HSE06's isotropic hyperfine couplings were a median of 22% from 9 measured ones. That missed our marks, but beat predicting no change between like cases. For Si₃N₄ on the polar faces of GaN, the HSE06 barrier for holes from amorphous Si₃N₄ into GaN, at its (0001) face, is 0.10 eV (23%) over the median of 4 laboratories' measurements, which span 1.6 eV. For Si₃N₄ on the polar faces of GaN, the HSE06 barrier for holes from GaN into amorphous Si₃N₄, at its (000-1) face, is 0.51 eV (11% of the latter layer's calculated gap) under the median of 2 laboratories' measurements. At the nitride's K centre (a dangling bond on Si with three N behind it), HSE06 had the neutral's spin on that Si, as measured, at 6 of 6 sites, and the measured negative U at 2 of 6 sites (with no value at 1). The mean of its two levels was 1.22 eV too low (27% of the gap). This is no independent check. "}, {"for": ["25%: a dangling bond on N, backed by two Ga and one Al, with Al₀.₂₅Ga₀.₇₅N"], "about": "Plane-wave PAW DFT, with waves that fade out about a cutoff of 510 eV and end at 561, the one k-point (¼, ¼, ¼) and 0.01 eV of Gaussian smearing. The meta-GGA r²SCAN and the screened hybrid HSE06 each relaxed all the atoms, at a fixed lattice. The learned potential PET-MAD proposed the forms. Each defect is in its lowest held charge, and a group such as OH is whole unless a note says otherwise. A layer's band edges are calculated apart, in the same functional on a k-mesh, and lined up by the potential at its inner atoms. They are the bulk material's, and lack a thin layer's confinement, though a monolayer's are those of the lone sheet. A crystal's have r²SCAN's shift from spin–orbit coupling, which nothing else has, and a glass's lie in the tails of its bands. Against 10 measured activation energies of H₂'s reaction with dangling bonds and of the H's loss, with zero-point terms, HSE06 was 0.35 eV off on average (16% of their size). That missed our marks, but beat predicting no change between like cases. The others' mean misses were: HISS 0.36 eV (17%), r²SCAN 0.39 eV (18%). At the Si and Ge of a channel, its barriers counted from H₂ in the gas were on average 0.33 eV too low (21%), and its energies to free an H atom 0.48 eV too high (18%). Some of the measured barriers count from H₂ dissolved in the oxide, which could move that first error by 0.1 eV (6%) either way. Those are all in Si, SiGe, SiC or SiO₂, and no other material's, passivant's or step's energy was checked. r²SCAN's anharmonic X–H stretches were on average 2.6% from 12 measured ones, some of them on free surfaces. That failed our check, as it did no better between like cases than predicting no change. Against 10 measured levels of dangling bonds at Si and SiC under SiO₂, HSE06 was 0.58 eV off on average (28% of the gap). That failed our check, as it did no better between like cases than predicting no change. On Si its +1/0 levels were on average 0.31 eV too low (28%), and its 0/−1 levels 0.13 eV too high (12%). On SiC those of a C adatom over a second-layer C, which may not be the measured centre, were 2.01 eV too high (62%). On the hollow site, which was tried afterwards, its +1/0 level was 0.43 eV too low (13%), and its 0/−1 level 0.92 eV too high (28%). Against 46 measured levels of main-group defects in bulk crystals, placed in the middle of such stacks' channels, HSE06 gave a value for 43, and was 0.13 eV off on average (7% of the gap). That missed our marks, but beat predicting no change between like cases. Against 24 measured levels of transition metals placed likewise, HSE06 was 0.18 eV off on average (13% of the gap). That passed our check. Against 9 measured levels in insulators, which are less surely assigned, HSE06 gave a value for 7, and was 0.54 eV off on average (8% of the insulator's calculated gap), mostly too low. That missed our marks, but beat predicting no change between like cases. Against 36 measured valence offsets at insulators, HSE06 was 0.73 eV off on average (36% of their size), mostly too low. That missed our marks, but beat predicting no change between like cases. HSE06's isotropic hyperfine couplings were a median of 22% from 9 measured ones. That missed our marks, but beat predicting no change between like cases. For Si₃N₄ on the polar faces of Al₀.₂₅Ga₀.₇₅N, the HSE06 barrier for holes from Al₀.₂₅Ga₀.₇₅N into amorphous Si₃N₄, at its (0001) face, is 0.83 eV (19% of the latter layer's calculated gap) under one laboratory's measurement. For Si₃N₄ on the polar faces of Al₀.₂₅Ga₀.₇₅N, the HSE06 barrier for electrons from Al₀.₂₅Ga₀.₇₅N into amorphous Si₃N₄, at its (0001) face, is 0.70 eV (94%) over one laboratory's measurement. At the nitride's K centre (a dangling bond on Si with three N behind it), HSE06 had the neutral's spin on that Si, as measured, at 6 of 6 sites, and the measured negative U at 2 of 6 sites (with no value at 1). The mean of its two levels was 1.22 eV too low (27% of the gap). This is no independent check. "}], "members": [{"member": "0%: a dangling bond on N, backed by three Ga, with GaN", "note": "At mid-gap HSE06 has the charge −1 when bare, and −1 with the passivant. The stack was built round an H atom at this site, so a larger passivant may have less room than one that was there as the insulator grew. In HSE06's charge −1 the passivant has left the defect's own atoms, and bonds to Si216. In HSE06's charge −2 the passivant has left the defect's own atoms, and bonds to Si216. With the passivant: In HSE06's charge −1 and −2 every held start rebonded, so that the defect left the site at which it was made, or spread into the glass. A level to a charge that stayed includes that rearrangement, which needn't be undone when the carrier returns. With the passivant: In r²SCAN charge 0 lies 0.54 eV lower, by its relaxation alone, once the defect has moved to a site nearby, which isn't counted here.", "HSE06": -2.29, "HISS": -2.6, "r²SCAN": -2.51}, {"member": "25%: a dangling bond on N, backed by two Ga and one Al, with Al₀.₂₅Ga₀.₇₅N", "note": "At mid-gap HSE06 has the charge −1 when bare, and −1 with the passivant. The stack was built round an H atom at this site, so a larger passivant may have less room than one that was there as the insulator grew. In HSE06's charge −1 the passivant has left the defect's own atoms, and bonds to Al22. In HSE06's charge −2 the passivant has left the defect's own atoms, and bonds to Al22 and Si216. With the passivant: In HSE06's charge −1 and −2 every held start rebonded, so that the defect left the site at which it was made, or spread into the glass. A level to a charge that stayed includes that rearrangement, which needn't be undone when the carrier returns. With the passivant: In r²SCAN charge 0 lies 0.73 eV lower, by its relaxation alone, once the defect has moved to a site nearby, which isn't counted here.", "HSE06": -2.1, "HISS": -2.35, "r²SCAN": -2.48}], "agreement": {"margin": 0.05, "all methods": {"on_each_member's_sign": {"agree": 2, "disagree": 0}, "on_each_pair's_order": {"agree": 0, "disagree": 0, "too_close_to_tell": 1}}, "HISS against HSE06": {"on_each_member's_sign": {"agree": 2, "disagree": 0}, "on_each_pair's_order": {"agree": 1, "disagree": 0}, "mean_difference": -0.28, "mean_absolute_difference_as_percent_of_the_mean_size": 12.8, "mean_absolute_difference_in_changes_between_members_as_percent_of_their_mean_size": 31.6}, "r²SCAN against HSE06": {"on_each_member's_sign": {"agree": 2, "disagree": 0}, "on_each_pair's_order": {"agree": 0, "disagree": 0, "too_close_to_tell": 1}, "mean_difference": -0.3, "mean_absolute_difference_as_percent_of_the_mean_size": 13.7, "mean_absolute_difference_in_changes_between_members_as_percent_of_their_mean_size": 84.2}}}, {"quantity": "the level 0/−1 with the passivant, in eV over the valence edge of the material that each member names", "methods_and_checks": [{"for": ["0%: a dangling bond on N, backed by three Ga, with GaN"], "about": "Plane-wave PAW DFT, with waves that fade out about a cutoff of 510 eV and end at 561, the one k-point (¼, ¼, ¼) and 0.01 eV of Gaussian smearing. The meta-GGA r²SCAN and the screened hybrid HSE06 each relaxed all the atoms, at a fixed lattice. The learned potential PET-MAD proposed the forms. Each defect is in its lowest held charge, and a group such as OH is whole unless a note says otherwise. A layer's band edges are calculated apart, in the same functional on a k-mesh, and lined up by the potential at its inner atoms. They are the bulk material's, and lack a thin layer's confinement, though a monolayer's are those of the lone sheet. A crystal's have r²SCAN's shift from spin–orbit coupling, which nothing else has, and a glass's lie in the tails of its bands. Against 10 measured activation energies of H₂'s reaction with dangling bonds and of the H's loss, with zero-point terms, HSE06 was 0.35 eV off on average (16% of their size). That missed our marks, but beat predicting no change between like cases. The others' mean misses were: HISS 0.36 eV (17%), r²SCAN 0.39 eV (18%). At the Si and Ge of a channel, its barriers counted from H₂ in the gas were on average 0.33 eV too low (21%), and its energies to free an H atom 0.48 eV too high (18%). Some of the measured barriers count from H₂ dissolved in the oxide, which could move that first error by 0.1 eV (6%) either way. Those are all in Si, SiGe, SiC or SiO₂, and no other material's, passivant's or step's energy was checked. r²SCAN's anharmonic X–H stretches were on average 2.6% from 12 measured ones, some of them on free surfaces. That failed our check, as it did no better between like cases than predicting no change. Against 10 measured levels of dangling bonds at Si and SiC under SiO₂, HSE06 was 0.58 eV off on average (28% of the gap). That failed our check, as it did no better between like cases than predicting no change. On Si its +1/0 levels were on average 0.31 eV too low (28%), and its 0/−1 levels 0.13 eV too high (12%). On SiC those of a C adatom over a second-layer C, which may not be the measured centre, were 2.01 eV too high (62%). On the hollow site, which was tried afterwards, its +1/0 level was 0.43 eV too low (13%), and its 0/−1 level 0.92 eV too high (28%). Against 46 measured levels of main-group defects in bulk crystals, placed in the middle of such stacks' channels, HSE06 gave a value for 43, and was 0.13 eV off on average (7% of the gap). That missed our marks, but beat predicting no change between like cases. Against 24 measured levels of transition metals placed likewise, HSE06 was 0.18 eV off on average (13% of the gap). That passed our check. Against 9 measured levels in insulators, which are less surely assigned, HSE06 gave a value for 7, and was 0.54 eV off on average (8% of the insulator's calculated gap), mostly too low. That missed our marks, but beat predicting no change between like cases. Against 36 measured valence offsets at insulators, HSE06 was 0.73 eV off on average (36% of their size), mostly too low. That missed our marks, but beat predicting no change between like cases. HSE06's isotropic hyperfine couplings were a median of 22% from 9 measured ones. That missed our marks, but beat predicting no change between like cases. For Si₃N₄ on the polar faces of GaN, the HSE06 barrier for holes from amorphous Si₃N₄ into GaN, at its (0001) face, is 0.10 eV (23%) over the median of 4 laboratories' measurements, which span 1.6 eV. For Si₃N₄ on the polar faces of GaN, the HSE06 barrier for holes from GaN into amorphous Si₃N₄, at its (000-1) face, is 0.51 eV (11% of the latter layer's calculated gap) under the median of 2 laboratories' measurements. At the nitride's K centre (a dangling bond on Si with three N behind it), HSE06 had the neutral's spin on that Si, as measured, at 6 of 6 sites, and the measured negative U at 2 of 6 sites (with no value at 1). The mean of its two levels was 1.22 eV too low (27% of the gap). This is no independent check. "}, {"for": ["25%: a dangling bond on N, backed by two Ga and one Al, with Al₀.₂₅Ga₀.₇₅N"], "about": "Plane-wave PAW DFT, with waves that fade out about a cutoff of 510 eV and end at 561, the one k-point (¼, ¼, ¼) and 0.01 eV of Gaussian smearing. The meta-GGA r²SCAN and the screened hybrid HSE06 each relaxed all the atoms, at a fixed lattice. The learned potential PET-MAD proposed the forms. Each defect is in its lowest held charge, and a group such as OH is whole unless a note says otherwise. A layer's band edges are calculated apart, in the same functional on a k-mesh, and lined up by the potential at its inner atoms. They are the bulk material's, and lack a thin layer's confinement, though a monolayer's are those of the lone sheet. A crystal's have r²SCAN's shift from spin–orbit coupling, which nothing else has, and a glass's lie in the tails of its bands. Against 10 measured activation energies of H₂'s reaction with dangling bonds and of the H's loss, with zero-point terms, HSE06 was 0.35 eV off on average (16% of their size). That missed our marks, but beat predicting no change between like cases. The others' mean misses were: HISS 0.36 eV (17%), r²SCAN 0.39 eV (18%). At the Si and Ge of a channel, its barriers counted from H₂ in the gas were on average 0.33 eV too low (21%), and its energies to free an H atom 0.48 eV too high (18%). Some of the measured barriers count from H₂ dissolved in the oxide, which could move that first error by 0.1 eV (6%) either way. Those are all in Si, SiGe, SiC or SiO₂, and no other material's, passivant's or step's energy was checked. r²SCAN's anharmonic X–H stretches were on average 2.6% from 12 measured ones, some of them on free surfaces. That failed our check, as it did no better between like cases than predicting no change. Against 10 measured levels of dangling bonds at Si and SiC under SiO₂, HSE06 was 0.58 eV off on average (28% of the gap). That failed our check, as it did no better between like cases than predicting no change. On Si its +1/0 levels were on average 0.31 eV too low (28%), and its 0/−1 levels 0.13 eV too high (12%). On SiC those of a C adatom over a second-layer C, which may not be the measured centre, were 2.01 eV too high (62%). On the hollow site, which was tried afterwards, its +1/0 level was 0.43 eV too low (13%), and its 0/−1 level 0.92 eV too high (28%). Against 46 measured levels of main-group defects in bulk crystals, placed in the middle of such stacks' channels, HSE06 gave a value for 43, and was 0.13 eV off on average (7% of the gap). That missed our marks, but beat predicting no change between like cases. Against 24 measured levels of transition metals placed likewise, HSE06 was 0.18 eV off on average (13% of the gap). That passed our check. Against 9 measured levels in insulators, which are less surely assigned, HSE06 gave a value for 7, and was 0.54 eV off on average (8% of the insulator's calculated gap), mostly too low. That missed our marks, but beat predicting no change between like cases. Against 36 measured valence offsets at insulators, HSE06 was 0.73 eV off on average (36% of their size), mostly too low. That missed our marks, but beat predicting no change between like cases. HSE06's isotropic hyperfine couplings were a median of 22% from 9 measured ones. That missed our marks, but beat predicting no change between like cases. For Si₃N₄ on the polar faces of Al₀.₂₅Ga₀.₇₅N, the HSE06 barrier for holes from Al₀.₂₅Ga₀.₇₅N into amorphous Si₃N₄, at its (0001) face, is 0.83 eV (19% of the latter layer's calculated gap) under one laboratory's measurement. For Si₃N₄ on the polar faces of Al₀.₂₅Ga₀.₇₅N, the HSE06 barrier for electrons from Al₀.₂₅Ga₀.₇₅N into amorphous Si₃N₄, at its (0001) face, is 0.70 eV (94%) over one laboratory's measurement. At the nitride's K centre (a dangling bond on Si with three N behind it), HSE06 had the neutral's spin on that Si, as measured, at 6 of 6 sites, and the measured negative U at 2 of 6 sites (with no value at 1). The mean of its two levels was 1.22 eV too low (27% of the gap). This is no independent check. "}], "members": [{"member": "0%: a dangling bond on N, backed by three Ga, with GaN", "note": "The stack was built round an H atom at this site, so a larger passivant may have less room than one that was there as the insulator grew. In HSE06's charge −1 the passivant has left the defect's own atoms, and bonds to Si216. In HSE06's charge −2 the passivant has left the defect's own atoms, and bonds to Si216. With the passivant: In HSE06's charge −1 and −2 every held start rebonded, so that the defect left the site at which it was made, or spread into the glass. A level to a charge that stayed includes that rearrangement, which needn't be undone when the carrier returns. With the passivant: In r²SCAN charge 0 lies 0.54 eV lower, by its relaxation alone, once the defect has moved to a site nearby, which isn't counted here.", "HSE06": 0.92, "HISS": 1.14, "TASK": 0.09, "r²SCAN": 0.18}, {"member": "25%: a dangling bond on N, backed by two Ga and one Al, with Al₀.₂₅Ga₀.₇₅N", "note": "The stack was built round an H atom at this site, so a larger passivant may have less room than one that was there as the insulator grew. In HSE06's charge −1 the passivant has left the defect's own atoms, and bonds to Al22. In HSE06's charge −2 the passivant has left the defect's own atoms, and bonds to Al22 and Si216. With the passivant: In HSE06's charge −1 and −2 every held start rebonded, so that the defect left the site at which it was made, or spread into the glass. A level to a charge that stayed includes that rearrangement, which needn't be undone when the carrier returns. With the passivant: In r²SCAN charge 0 lies 0.73 eV lower, by its relaxation alone, once the defect has moved to a site nearby, which isn't counted here.", "HSE06": 1.28, "HISS": 1.56, "TASK": 0.28, "r²SCAN": 0.38}], "agreement": {"margin": 0.05, "HISS against HSE06": {"on_each_member's_sign": {"agree": 2, "disagree": 0}, "on_each_pair's_order": {"agree": 1, "disagree": 0}, "mean_difference": 0.25, "mean_absolute_difference_as_percent_of_the_mean_size": 22.7, "mean_absolute_difference_in_changes_between_members_as_percent_of_their_mean_size": 16.7}, "TASK against HSE06": {"on_each_member's_sign": {"agree": 2, "disagree": 0}, "on_each_pair's_order": {"agree": 1, "disagree": 0}, "mean_difference": -0.915, "mean_absolute_difference_as_percent_of_the_mean_size": 83.2, "mean_absolute_difference_in_changes_between_members_as_percent_of_their_mean_size": 47.2}, "r²SCAN against HSE06": {"on_each_member's_sign": {"agree": 2, "disagree": 0}, "on_each_pair's_order": {"agree": 1, "disagree": 0}, "mean_difference": -0.82, "mean_absolute_difference_as_percent_of_the_mean_size": 74.5, "mean_absolute_difference_in_changes_between_members_as_percent_of_their_mean_size": 44.4}}}, {"quantity": "the level −1/−2 with the passivant, in eV over the valence edge of the material that each member names", "methods_and_checks": [{"for": ["0%: a dangling bond on N, backed by three Ga, with GaN"], "about": "Plane-wave PAW DFT, with waves that fade out about a cutoff of 510 eV and end at 561, the one k-point (¼, ¼, ¼) and 0.01 eV of Gaussian smearing. The meta-GGA r²SCAN and the screened hybrid HSE06 each relaxed all the atoms, at a fixed lattice. The learned potential PET-MAD proposed the forms. Each defect is in its lowest held charge, and a group such as OH is whole unless a note says otherwise. A layer's band edges are calculated apart, in the same functional on a k-mesh, and lined up by the potential at its inner atoms. They are the bulk material's, and lack a thin layer's confinement, though a monolayer's are those of the lone sheet. A crystal's have r²SCAN's shift from spin–orbit coupling, which nothing else has, and a glass's lie in the tails of its bands. Against 10 measured activation energies of H₂'s reaction with dangling bonds and of the H's loss, with zero-point terms, HSE06 was 0.35 eV off on average (16% of their size). That missed our marks, but beat predicting no change between like cases. The others' mean misses were: HISS 0.36 eV (17%), r²SCAN 0.39 eV (18%). At the Si and Ge of a channel, its barriers counted from H₂ in the gas were on average 0.33 eV too low (21%), and its energies to free an H atom 0.48 eV too high (18%). Some of the measured barriers count from H₂ dissolved in the oxide, which could move that first error by 0.1 eV (6%) either way. Those are all in Si, SiGe, SiC or SiO₂, and no other material's, passivant's or step's energy was checked. r²SCAN's anharmonic X–H stretches were on average 2.6% from 12 measured ones, some of them on free surfaces. That failed our check, as it did no better between like cases than predicting no change. Against 10 measured levels of dangling bonds at Si and SiC under SiO₂, HSE06 was 0.58 eV off on average (28% of the gap). That failed our check, as it did no better between like cases than predicting no change. On Si its +1/0 levels were on average 0.31 eV too low (28%), and its 0/−1 levels 0.13 eV too high (12%). On SiC those of a C adatom over a second-layer C, which may not be the measured centre, were 2.01 eV too high (62%). On the hollow site, which was tried afterwards, its +1/0 level was 0.43 eV too low (13%), and its 0/−1 level 0.92 eV too high (28%). Against 46 measured levels of main-group defects in bulk crystals, placed in the middle of such stacks' channels, HSE06 gave a value for 43, and was 0.13 eV off on average (7% of the gap). That missed our marks, but beat predicting no change between like cases. Against 24 measured levels of transition metals placed likewise, HSE06 was 0.18 eV off on average (13% of the gap). That passed our check. Against 9 measured levels in insulators, which are less surely assigned, HSE06 gave a value for 7, and was 0.54 eV off on average (8% of the insulator's calculated gap), mostly too low. That missed our marks, but beat predicting no change between like cases. Against 36 measured valence offsets at insulators, HSE06 was 0.73 eV off on average (36% of their size), mostly too low. That missed our marks, but beat predicting no change between like cases. HSE06's isotropic hyperfine couplings were a median of 22% from 9 measured ones. That missed our marks, but beat predicting no change between like cases. For Si₃N₄ on the polar faces of GaN, the HSE06 barrier for holes from amorphous Si₃N₄ into GaN, at its (0001) face, is 0.10 eV (23%) over the median of 4 laboratories' measurements, which span 1.6 eV. For Si₃N₄ on the polar faces of GaN, the HSE06 barrier for holes from GaN into amorphous Si₃N₄, at its (000-1) face, is 0.51 eV (11% of the latter layer's calculated gap) under the median of 2 laboratories' measurements. At the nitride's K centre (a dangling bond on Si with three N behind it), HSE06 had the neutral's spin on that Si, as measured, at 6 of 6 sites, and the measured negative U at 2 of 6 sites (with no value at 1). The mean of its two levels was 1.22 eV too low (27% of the gap). This is no independent check. "}, {"for": ["25%: a dangling bond on N, backed by two Ga and one Al, with Al₀.₂₅Ga₀.₇₅N"], "about": "Plane-wave PAW DFT, with waves that fade out about a cutoff of 510 eV and end at 561, the one k-point (¼, ¼, ¼) and 0.01 eV of Gaussian smearing. The meta-GGA r²SCAN and the screened hybrid HSE06 each relaxed all the atoms, at a fixed lattice. The learned potential PET-MAD proposed the forms. Each defect is in its lowest held charge, and a group such as OH is whole unless a note says otherwise. A layer's band edges are calculated apart, in the same functional on a k-mesh, and lined up by the potential at its inner atoms. They are the bulk material's, and lack a thin layer's confinement, though a monolayer's are those of the lone sheet. A crystal's have r²SCAN's shift from spin–orbit coupling, which nothing else has, and a glass's lie in the tails of its bands. Against 10 measured activation energies of H₂'s reaction with dangling bonds and of the H's loss, with zero-point terms, HSE06 was 0.35 eV off on average (16% of their size). That missed our marks, but beat predicting no change between like cases. The others' mean misses were: HISS 0.36 eV (17%), r²SCAN 0.39 eV (18%). At the Si and Ge of a channel, its barriers counted from H₂ in the gas were on average 0.33 eV too low (21%), and its energies to free an H atom 0.48 eV too high (18%). Some of the measured barriers count from H₂ dissolved in the oxide, which could move that first error by 0.1 eV (6%) either way. Those are all in Si, SiGe, SiC or SiO₂, and no other material's, passivant's or step's energy was checked. r²SCAN's anharmonic X–H stretches were on average 2.6% from 12 measured ones, some of them on free surfaces. That failed our check, as it did no better between like cases than predicting no change. Against 10 measured levels of dangling bonds at Si and SiC under SiO₂, HSE06 was 0.58 eV off on average (28% of the gap). That failed our check, as it did no better between like cases than predicting no change. On Si its +1/0 levels were on average 0.31 eV too low (28%), and its 0/−1 levels 0.13 eV too high (12%). On SiC those of a C adatom over a second-layer C, which may not be the measured centre, were 2.01 eV too high (62%). On the hollow site, which was tried afterwards, its +1/0 level was 0.43 eV too low (13%), and its 0/−1 level 0.92 eV too high (28%). Against 46 measured levels of main-group defects in bulk crystals, placed in the middle of such stacks' channels, HSE06 gave a value for 43, and was 0.13 eV off on average (7% of the gap). That missed our marks, but beat predicting no change between like cases. Against 24 measured levels of transition metals placed likewise, HSE06 was 0.18 eV off on average (13% of the gap). That passed our check. Against 9 measured levels in insulators, which are less surely assigned, HSE06 gave a value for 7, and was 0.54 eV off on average (8% of the insulator's calculated gap), mostly too low. That missed our marks, but beat predicting no change between like cases. Against 36 measured valence offsets at insulators, HSE06 was 0.73 eV off on average (36% of their size), mostly too low. That missed our marks, but beat predicting no change between like cases. HSE06's isotropic hyperfine couplings were a median of 22% from 9 measured ones. That missed our marks, but beat predicting no change between like cases. For Si₃N₄ on the polar faces of Al₀.₂₅Ga₀.₇₅N, the HSE06 barrier for holes from Al₀.₂₅Ga₀.₇₅N into amorphous Si₃N₄, at its (0001) face, is 0.83 eV (19% of the latter layer's calculated gap) under one laboratory's measurement. For Si₃N₄ on the polar faces of Al₀.₂₅Ga₀.₇₅N, the HSE06 barrier for electrons from Al₀.₂₅Ga₀.₇₅N into amorphous Si₃N₄, at its (0001) face, is 0.70 eV (94%) over one laboratory's measurement. At the nitride's K centre (a dangling bond on Si with three N behind it), HSE06 had the neutral's spin on that Si, as measured, at 6 of 6 sites, and the measured negative U at 2 of 6 sites (with no value at 1). The mean of its two levels was 1.22 eV too low (27% of the gap). This is no independent check. "}], "members": [{"member": "0%: a dangling bond on N, backed by three Ga, with GaN", "note": "The stack was built round an H atom at this site, so a larger passivant may have less room than one that was there as the insulator grew. In HSE06's charge −1 the passivant has left the defect's own atoms, and bonds to Si216. In HSE06's charge −2 the passivant has left the defect's own atoms, and bonds to Si216. With the passivant: In HSE06's charge −1 and −2 every held start rebonded, so that the defect left the site at which it was made, or spread into the glass. A level to a charge that stayed includes that rearrangement, which needn't be undone when the carrier returns. With the passivant: In r²SCAN charge 0 lies 0.54 eV lower, by its relaxation alone, once the defect has moved to a site nearby, which isn't counted here.", "HSE06": 1.71, "HISS": 2.17, "TASK": 1.22, "r²SCAN": 1.21}, {"member": "25%: a dangling bond on N, backed by two Ga and one Al, with Al₀.₂₅Ga₀.₇₅N", "note": "The stack was built round an H atom at this site, so a larger passivant may have less room than one that was there as the insulator grew. In HSE06's charge −1 the passivant has left the defect's own atoms, and bonds to Al22. In HSE06's charge −2 the passivant has left the defect's own atoms, and bonds to Al22 and Si216. With the passivant: In HSE06's charge −1 and −2 every held start rebonded, so that the defect left the site at which it was made, or spread into the glass. A level to a charge that stayed includes that rearrangement, which needn't be undone when the carrier returns. With the passivant: In r²SCAN charge 0 lies 0.73 eV lower, by its relaxation alone, once the defect has moved to a site nearby, which isn't counted here.", "HSE06": 2.15, "HISS": 2.6, "TASK": 1.65, "r²SCAN": 1.69}], "agreement": {"margin": 0.05, "HISS against HSE06": {"on_each_member's_sign": {"agree": 2, "disagree": 0}, "on_each_pair's_order": {"agree": 1, "disagree": 0}, "mean_difference": 0.455, "mean_absolute_difference_as_percent_of_the_mean_size": 23.6, "mean_absolute_difference_in_changes_between_members_as_percent_of_their_mean_size": 2.3}, "TASK against HSE06": {"on_each_member's_sign": {"agree": 2, "disagree": 0}, "on_each_pair's_order": {"agree": 1, "disagree": 0}, "mean_difference": -0.495, "mean_absolute_difference_as_percent_of_the_mean_size": 25.6, "mean_absolute_difference_in_changes_between_members_as_percent_of_their_mean_size": 2.3}, "r²SCAN against HSE06": {"on_each_member's_sign": {"agree": 2, "disagree": 0}, "on_each_pair's_order": {"agree": 1, "disagree": 0}, "mean_difference": -0.48, "mean_absolute_difference_as_percent_of_the_mean_size": 24.9, "mean_absolute_difference_in_changes_between_members_as_percent_of_their_mean_size": 9.1}}}]}